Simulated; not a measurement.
{"series": "P adatoms on metals' bcc (110) faces", "what_changes": "the substrate's metal", "about": "These values are gathered from the members' own records, and the series may have further members that aren't given here. A pair of members is compared in the methods that have both. The methods disagree on it if two put it in opposite orders, each by more than any stated margin, and it's otherwise too close to tell if one is within that margin. Signs are counted likewise. A percentage is null where the mean size is within the margin. Agreement between methods doesn't show that they're right.", "quantities": [{"quantity": "barrier for hopping, in the easiest direction, in eV", "methods_and_checks": ["Plane-wave PAW in the DFT code. Sites and paths were searched on a learned potential that was corrected to each member's first method, and were converged in every semilocal one, while any hybrid's values are single points. A barrier for hopping is the highest saddle on the lowest route that was found from the adatom's lowest site to a copy of it, less that site's energy. On flat faces, mostly of metals, r²SCAN+rVV10's barriers have a median error of 26% against 87 measurements, which misses our mark of 20%."], "members": [{"member": "V(110)", "note": "Its own record lists a doubt.", "PBEsol": 0.374, "r²SCAN+rVV10": 0.521, "RPBE": 0.41}, {"member": "Fe(110)", "RPBE": 0.481, "r²SCAN+rVV10": 0.504}, {"member": "Nb(110)", "r²SCAN+rVV10": 0.601, "PBEsol": 0.65, "RPBE": 0.583}, {"member": "Mo(110)", "r²SCAN+rVV10": 0.866, "PBEsol": 0.845, "RPBE": 0.775}, {"member": "W(110)", "r²SCAN+rVV10": 0.924, "PBEsol": 0.89, "RPBE": 0.812}], "agreement": {"margin": 0.02, "RPBE against r²SCAN+rVV10": {"on_each_member's_sign": {"agree": 5, "disagree": 0}, "on_each_pair's_order": {"agree": 9, "disagree": 0, "too_close_to_tell": 1}, "mean_difference": -0.071, "mean_absolute_difference_as_percent_of_the_mean_size": 10.4, "mean_absolute_difference_in_changes_between_members_as_percent_of_their_mean_size": 23.3}, "PBEsol against r²SCAN+rVV10": {"on_each_member's_sign": {"agree": 4, "disagree": 0}, "on_each_pair's_order": {"agree": 6, "disagree": 0}, "mean_difference": -0.0383, "mean_absolute_difference_as_percent_of_the_mean_size": 8.6, "mean_absolute_difference_in_changes_between_members_as_percent_of_their_mean_size": 40.8}}}, {"quantity": "adsorption energy, in eV", "methods_and_checks": ["Plane-wave PAW in the DFT code. Sites and paths were searched on a learned potential that was corrected to each member's first method, and were converged in every semilocal one, while any hybrid's values are single points. An adsorption energy is from the clean slab and the free atom, and is negative where the atom binds. Against 26 measured adsorption energies of metal atoms, nearly all on metals, r²SCAN+rVV10's median error is 26% (0.53 eV; always guessing the measured median gives 15%), and it binds too strongly in 21. That misses our mark of 10%."], "members": [{"member": "V(110)", "note": "Its own record lists a doubt.", "PBEsol": -6.012, "r²SCAN+rVV10": -5.662, "RPBE": -5.274}, {"member": "Fe(110)", "RPBE": -5.005, "r²SCAN+rVV10": -5.53}, {"member": "Nb(110)", "r²SCAN+rVV10": -5.797, "PBEsol": -5.958, "RPBE": -5.197}, {"member": "Mo(110)", "r²SCAN+rVV10": -6.004, "PBEsol": -6.221, "RPBE": -5.375}, {"member": "W(110)", "r²SCAN+rVV10": -6.255, "PBEsol": -6.42, "RPBE": -5.59}], "agreement": {"margin": 0.02, "all methods": {"on_each_member's_sign": {"agree": 5, "disagree": 0}, "on_each_pair's_order": {"agree": 9, "disagree": 1}}, "RPBE against r²SCAN+rVV10": {"on_each_member's_sign": {"agree": 5, "disagree": 0}, "on_each_pair's_order": {"agree": 9, "disagree": 1}, "mean_difference": 0.561, "mean_absolute_difference_as_percent_of_the_mean_size": 9.6, "mean_absolute_difference_in_changes_between_members_as_percent_of_their_mean_size": 36.7}, "PBEsol against r²SCAN+rVV10": {"on_each_member's_sign": {"agree": 4, "disagree": 0}, "on_each_pair's_order": {"agree": 5, "disagree": 1}, "mean_difference": -0.223, "mean_absolute_difference_as_percent_of_the_mean_size": 3.8, "mean_absolute_difference_in_changes_between_members_as_percent_of_their_mean_size": 31.2}}}]}